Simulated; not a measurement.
{"formula": "Cu2MgSiS4", "space_group": "I-42m", "property": "large polarons", "method": {"name": "r²SCAN, by Fröhlich's model and Feynman's solution of it, from the band masses, the Born charges and the vibrations at Γ", "program": "dft", "known_error": "In our tests on six simple semiconductors and halides, the electrons' coupling lay within 20% of the value that follows from measurements in five (listed by Devreese, arXiv:cond-mat/0004497) and was half of it in CuCl (whose measured phonon we took from memory), and holes, edges of d or f bands and compounds of Pb, Bi or Po weren't tested."}, "notes": ["Masses are in electron masses, at the polar phonons' energy from each band edge, and α is the Fröhlich coupling. The model leaves out short-range forces, which can trap a carrier whatever its α.", "The remaining notes are on the crystal's structure and ground state.", "r²SCAN puts Cu's and Ag's filled d levels too high, so such a compound's gap is typically 0.6 to 1.1 eV too narrow, and can close."], "values": {"electron_frohlich_coupling": 0.4, "electron_polaron_binding_meV": 19, "electron_polaron_mass_m_e": 0.3, "hole_frohlich_coupling": 0.781, "hole_polaron_binding_meV": 37, "hole_polaron_mass_m_e": 1.3, "mean_longitudinal_polar_phonon_meV": 47}, "structure": {"cell": {"a": 5.391, "c": 10.228}, "sites": [["Cu", "4d", 0, 0.5, 0.25], ["Mg", "2a", 0, 0, 0], ["Si", "2b", 0, 0, 0.5], ["S", "8i", 0.2249, 0.2249, 0.3742]], "relaxed_in": "r²SCAN", "starting_structure": "a calculated one from the Open Quantum Materials Database"}, "ground_state": {"method": "r²SCAN", "program": "dft", "energy_above_hull_meV_per_atom": 3, "magnetic_order": "none"}, "notes_on_the_results": {"notes": ["ε∞ is 6.06 and ε₀ is 8.20, and 1/ε∞ − 1/ε₀, as a mean over directions, is 0.0432. The longitudinal polar modes that screen most lie between 28 and 67 meV.", "Electrons, at Γ: the conductivity mass is 0.28, and α uses ⟨√m⟩² = 0.29. Summed over the polar modes, α is 0.40, and with a mean phonon of 47 meV the length √(ħ/2mω) is 16.8 Å. The polaron is bound by 18.9 meV, and its mass is 0.30.", "Holes, at Γ: the conductivity mass is 1.1, and α uses ⟨√m⟩² = 1.1, over 2 bands. Summed over the polar modes, α is 0.78, and with a mean phonon of 47 meV the length √(ħ/2mω) is 8.7 Å. The polaron is bound by 37.1 meV, and its mass is 1.3. By direction and band, the masses run from about 0.39 to 3.5 or more, so one mass stands for them only roughly."]}, "run_times": {"this_property": ["r²SCAN DFPT Γ-point phonons, permittivity and Born charges with their ground state (8 atoms, 5×5×5 k-mesh, further k-points of its own for the field's response): 21 s on 16 vCPUs (AMD EPYC).", "r²SCAN single point with band energies, 3 runs (8 atoms, 75 k-points): from 6 s (bands at 8 k-points) to 14 s (bands at 49 k-points) on 4 vCPUs (AMD EPYC), summing to 28 s.", "Together these used 7.5 vCPU-minutes."]}}